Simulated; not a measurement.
{"reaction": "SnCl3(NEtMe) → SnHCl3 + MeN=CHMe", "what": "β-Hydride elimination from NEtMe in trichloro(ethylmethylamido)tin, in the gas", "ligands": {"NEtMe": "ethylmethylamido"}, "about": "Each species is calculated as one uncharged molecule in vacuum, in its lowest form found, whatever its form in a real solid, liquid or vapour. Molecules are chosen to fill series, and some have never been made.", "series": ["β-Hydride elimination from NEtMe in MCl3(NEtMe), in the gas", "β-Hydride elimination from X in SnCl3X, in the gas", "β-Hydride elimination from NEtMe in Sn(NEtMe)Z3, in the gas"], "method": {"program": "The DFT code, in Gaussian basis sets, with all electrons and scalar relativity (X2C).", "structures": "Shapes, conformers and spins were searched with the learned potential OrbMol-v2. The lowest few of each spin were then relaxed in PBE0-D3(BJ), which also gave the harmonic vibrations. That used x2c-TZVPPall on C and H, and the energies' basis on other atoms.", "energies": "Single points on those structures, each with a search for lower electronic states, in x2c-TZVPPall (quadruple zeta from K on) with added diffuse functions, and with no counterpoise correction. Open shells are unrestricted, and so is a singlet where that lowers it. Each species has the spin that is lowest in ωB97M-V, which is the main method. ωB97M(2) is a double hybrid.", "CCSD(T)": "On restricted Hartree–Fock orbitals, in x2c-TZVPPall, plus MP2's change on going to x2c-QZVPPall with added diffuse functions. Hf to Hg instead have cc-pwCVTZ-PP and cc-pwCVQZ-PP, with core potentials. The valence is correlated, with any shells just under it, and the rest is frozen. It isn't extrapolated to a complete basis.", "thermal_terms": "An ideal gas at 1 bar, of rigid rotors with PBE0-D3(BJ)'s unscaled harmonic vibrations. The entropy of modes under about 100 cm⁻¹ is damped by Grimme's formula. Only one conformer counts, so entropies and free energies of floppy molecules are rough. All the methods share these terms, and the spin–orbit shift.", "charges_and_bond_orders": "Intrinsic charges and spin populations come from the DFT code's own form of intrinsic atomic orbitals, and bond orders are Wiberg–Mayer indices in similar orbitals.", "spin_orbit_coupling": "Its shift is that of self-consistent two-component PBE0, in a triple-zeta basis with spin–orbit core potentials on heavy atoms. A light degenerate radical has its first-order lowering instead, and a free F, Cl or Br atom has its hydride's shift plus that lowering (an atom's from the DFT code's built-in PBE atom)."}, "check_against_measurements": "This kind of step is unchecked, as the check had no such case. On 16 measured enthalpies of reductive elimination (of H2, CH4, SiH4 or a halogen, mostly from groups 13 and 14), ωB97M-V is off by a mean of 11 kJ/mol (3.7%), and passes the marks that were set beforehand.", "check_of_the_search": "Of 139 random reactions that were searched again, with 2.5 times the effort and other random starts, 0 of 263 species and 2 of 32 saddles came out over 4 kJ/mol lower. The largest fall in a barrier was 41 kJ/mol (13%). The reaction enthalpies moved by a mean of 0.1 kJ/mol (0.04%). That leaves out 1 whose repeat hadn't ended.", "products_less_reactants": {"enthalpy_at_298_K_kJ_per_mol": {"ωB97M-V": 80.9, "PBE0-D3(BJ)": 87.8, "r²SCAN-D4": 82.7, "ωB97M(2)": 85.6, "CCSD(T)": 84.7}, "agreement": "The 5 values agree on its sign. They span 7 kJ/mol, or 9% of ωB97M-V's.", "its_parts_kJ_per_mol": {"ωB97M-V electronic energy": 99.6, "spin–orbit shift": -0.1, "PBE0-D3(BJ) zero-point energy": -19.0, "heating to 298 K": 0.5}, "PBE0-D3(BJ)_entropy_at_298_K_J_per_mol_K": 168, "ωB97M-V_Gibbs_energy_at_1_bar_kJ_per_mol": {"298 K": 31, "500 K": -6, "700 K": -42}, "D3(BJ)_dispersion's_part_of_PBE0's_value_kJ_per_mol": 19.6}, "barrier": {"path": "One step, in the reactant's spin, in which a hydrogen moves from the ligand's β carbon to the centre, through a four-membered ring. No other mechanism was searched, and one may be faster.", "search": "It's the lowest found in 16 tries with the learned potential OrbMol-v2, refined in PBE0-D3(BJ). Only the potential's own saddle, which lies close by, was followed downhill to both sides.", "check_against_measurements": "This reaction counts as unchecked, as the check had too few cases like it. A check on 9 measured activation energies (of β-hydride elimination from alkyls of B, Al and Ga, and of the decay of SiH4, Si2H6 and GeH4) missed its marks, as only 5 gave a saddle in PBE0. With ωB97M-V added for such saddles, 9 of the same cases give one, and ωB97M-V is off by a mean of 10 kJ/mol (6.3%), and most on Si2H6, whose saddle lies under its products. Its changes between like molecules are 83% off, and too few are clear for a verdict.", "from_the_separate_reactants_to_the_saddle_without_tunnelling": {"enthalpy_at_298_K_kJ_per_mol": {"ωB97M-V": 220.4, "PBE0-D3(BJ)": 211.8, "r²SCAN-D4": 198.6, "ωB97M(2)": 224.5, "CCSD(T)": 225.3}, "agreement": "The 5 values agree on its sign. They span 27 kJ/mol, or 12% of ωB97M-V's.", "its_parts_kJ_per_mol": {"ωB97M-V electronic energy": 236.9, "spin–orbit shift": 0.1, "PBE0-D3(BJ) zero-point energy": -16.2, "heating to 298 K": -0.4}, "PBE0-D3(BJ)_entropy_at_298_K_J_per_mol_K": -3, "ωB97M-V_Gibbs_energy_at_1_bar_kJ_per_mol": {"298 K": 221, "500 K": 222, "700 K": 222}, "D3(BJ)_dispersion's_part_of_PBE0's_value_kJ_per_mol": 0.1}, "saddle_in_PBE0-D3(BJ)": {"imaginary_wavenumber_cm⁻¹": 943, "breaking": [{"bond": "C–H", "length_Å": 1.719, "order": 0.29}, {"bond": "Sn–N", "length_Å": 2.126, "order": 0.52}], "forming": [{"bond": "Sn–H", "length_Å": 1.923, "order": 0.42}], "moving_hydrogen's_intrinsic_charge_e": -0.2, "centre's_intrinsic_charge_e": 1.29, "atoms_Å": "Sn 0.000 0.000 0.000; Cl -0.622 -1.964 1.100; Cl -2.106 0.575 -0.854; Cl 0.538 2.123 0.800; C 3.425 -0.746 -1.623; C 2.002 -0.966 -1.270; N 0.978 -0.339 -1.857; C 1.199 0.801 -2.723; H 3.617 -1.239 -2.582; H 3.662 0.311 -1.734; H 4.077 -1.195 -0.876; H 1.771 -1.941 -0.848; H 1.837 -0.444 0.359; H 1.645 1.656 -2.198; H 1.841 0.536 -3.566; H 0.235 1.118 -3.117"}}, "rates": {"method": "Transition-state theory for this one path, with no tunnelling or recrossing. It's capped where the step or its reverse would outrun the collisions of hard spheres 5 Å across. It's the forward rate alone, in the high-pressure limit, so a small molecule at a reactor's pressure can be far slower, and a surface far faster. The rates aren't checked against measurements, and an error of 10 kJ/mol changes one 8-fold at 300 °C. The methods share their entropies, whose error can be tenfold too, and isn't in the spread.", "200 °C": {"log10_of_the_rate_per_s": {"ωB97M-V": -11.5, "PBE0-D3(BJ)": -10.5, "r²SCAN-D4": -9.1, "ωB97M(2)": -11.9, "CCSD(T)": -12.0}, "spread_across_methods_in_powers_of_ten": 2.9, "in_ωB97M-V": {"set_by": "the saddle", "ΔH_kJ_per_mol": 220, "log10_of_the_prefactor_of_exp(−ΔH/RT)_per_s": 12.8}}, "300 °C": {"log10_of_the_rate_per_s": {"ωB97M-V": -7.1, "PBE0-D3(BJ)": -6.4, "r²SCAN-D4": -5.2, "ωB97M(2)": -7.5, "CCSD(T)": -7.6}, "spread_across_methods_in_powers_of_ten": 2.4, "in_ωB97M-V": {"set_by": "the saddle", "ΔH_kJ_per_mol": 220, "log10_of_the_prefactor_of_exp(−ΔH/RT)_per_s": 12.9}}, "400 °C": {"log10_of_the_rate_per_s": {"ωB97M-V": -4.1, "PBE0-D3(BJ)": -3.4, "r²SCAN-D4": -2.4, "ωB97M(2)": -4.4, "CCSD(T)": -4.5}, "spread_across_methods_in_powers_of_ten": 2.1, "in_ωB97M-V": {"set_by": "the saddle", "ΔH_kJ_per_mol": 220, "log10_of_the_prefactor_of_exp(−ΔH/RT)_per_s": 13.0}}}, "species": [{"species": "SnCl3(NEtMe)", "name": "trichloro(ethylmethylamido)tin", "formula": "C3H8Cl3NSn", "spin": "singlet", "starts_relaxed": {"by the learned potential": 24, "by DFT, until clearly higher": 3}, "in_PBE0-D3(BJ)": {"bonds_to_the_centre": [{"ligand": "Cl", "count": 2, "distances_Å": {"Sn–Cl": 2.302}, "bond_order": 0.84, "relaxed_force_constant_N_per_m": 237, "ligand's_intrinsic_charge_e": -0.35}, {"ligand": "Cl", "count": 1, "distances_Å": {"Sn–Cl": 2.322}, "bond_order": 0.79, "relaxed_force_constant_N_per_m": 218, "ligand's_intrinsic_charge_e": -0.37}, {"ligand": "NEtMe", "count": 1, "distances_Å": {"Sn–N": 2.005}, "bond_order": 0.83, "relaxed_force_constant_N_per_m": 258, "ligand's_intrinsic_charge_e": -0.26}], "angles_degrees": {"Cl–Sn–Cl": [106, 107, 108], "Cl–Sn–N": [108, 113, 114]}, "centre's_charge_e": {"intrinsic": 1.33, "Bader": 2.08}, "dipole_moment_D": 3.3, "highest_filled_level_eV": -7.15, "orbital_gap_eV": 4.88, "zero_point_energy_kJ_per_mol": 299.4, "entropy_at_298_K_J_per_mol_K": 470, "strongest_harmonic_infrared_bands_[cm⁻¹,km/mol]": [[385, 132], [1062, 42], [1187, 47], [2975, 60], [2991, 72]], "atoms_Å": "Sn 0.000 0.000 0.000; Cl -1.281 -1.588 1.067; Cl -1.472 1.489 -0.970; Cl 1.169 1.127 1.659; C 2.187 -2.362 0.159; C 2.384 -1.442 -1.024; N 1.160 -0.775 -1.440; C 1.349 0.042 -2.626; H 1.926 -1.810 1.068; H 1.402 -3.093 -0.037; H 3.112 -2.896 0.377; H 3.183 -0.717 -0.806; H 2.727 -2.028 -1.886; H 2.138 0.798 -2.509; H 1.632 -0.610 -3.459; H 0.425 0.548 -2.902"}}, {"species": "SnHCl3", "name": "trichlorohydridotin", "formula": "HCl3Sn", "spin": "singlet", "starts_relaxed": {"by the learned potential": 16, "by DFT, until clearly higher": 3}, "in_PBE0-D3(BJ)": {"bonds_to_the_centre": [{"ligand": "H", "count": 1, "distances_Å": {"Sn–H": 1.694}, "bond_order": 0.86, "relaxed_force_constant_N_per_m": 234, "ligand's_intrinsic_charge_e": -0.12}, {"ligand": "Cl", "count": 3, "distances_Å": {"Sn–Cl": 2.302}, "bond_order": 0.85, "relaxed_force_constant_N_per_m": 241, "ligand's_intrinsic_charge_e": -0.35}], "angles_degrees": {"Cl–Sn–Cl": [107], "Cl–Sn–H": [112]}, "centre's_charge_e": {"intrinsic": 1.18, "Bader": 1.91}, "dipole_moment_D": 2.01, "highest_filled_level_eV": -9.43, "orbital_gap_eV": 7.14, "zero_point_energy_kJ_per_mol": 27.5, "entropy_at_298_K_J_per_mol_K": 344, "strongest_harmonic_infrared_bands_[cm⁻¹,km/mol]": [[130, 10], [379, 12], [391, 166], [550, 106], [1995, 54]], "atoms_Å": "Sn 0.000 0.000 0.000; H 0.403 -1.642 0.093; Cl 0.072 0.768 -2.169; Cl 1.448 1.296 1.235; Cl -2.123 0.397 0.797"}}, {"species": "MeN=CHMe", "name": "N-methylethanimine", "formula": "C3H7N", "smiles": "CC=NC", "spin": "singlet"}], "run_times": ["search over shapes, conformers and spins, with the learned potential OrbMol-v2, 3 runs (5 to 16 atoms): 15 to 102 s each on 4 vCPUs (AMD EPYC).", "PBE0-D3(BJ) relaxations and vibrations, in the DFT code (16 atoms): 473 s on 8 vCPUs (Intel Xeon).", "single points in four functionals, with PBE0's charges and bond orders, in the DFT code, 2 runs (16 atoms): 147 to 155 s each on 8 vCPUs (AMD EPYC).", "PBE0-D3(BJ) relaxations and vibrations, in the DFT code, 2 runs (5 to 11 atoms): 15 to 169 s each on 4 vCPUs (AMD EPYC).", "single points in four functionals, with PBE0's charges and bond orders, in the DFT code, 2 runs (5 to 11 atoms): 34 to 54 s each on 4 vCPUs (AMD EPYC).", "PBE0 single points without and with spin–orbit coupling, in the DFT code, 2 runs (16 atoms): 19 to 20 s each on 8 vCPUs (AMD EPYC).", "CCSD(T) in a triple-zeta basis, and MP2 in a quadruple-zeta one, in the DFT code, 2 runs (16 atoms): 387 to 433 s each on 16 vCPUs (AMD EPYC).", "PBE0 single points without and with spin–orbit coupling, in the DFT code, 2 runs (5 to 11 atoms): 4 to 8 s each on 4 vCPUs (AMD EPYC).", "CCSD(T) in a triple-zeta basis, and MP2 in a quadruple-zeta one, in the DFT code, 2 runs (5 to 11 atoms): 12 to 21 s each on 8 vCPUs (AMD EPYC).", "search for the saddle point, with the learned potential OrbMol-v2 (16 atoms): 153 s on 4 vCPUs (AMD EPYC).", "PBE0-D3(BJ) saddle search and vibrations, in the DFT code (16 atoms): 303 s on 8 vCPUs (AMD EPYC)."]}